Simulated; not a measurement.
{"formula": "Ti5Si2Sb", "space_group": "I4/mcm", "property": "Bader charges", "method": {"name": "r²SCAN, with Bader's analysis of the density", "program": "our DFT code", "known_error": "In our tests on over 100 crystals, our DFT code's and VASP's mean charges of an element differed by 0.01 e in the median, and by about 0.3 e at most, in perchlorates, where our DFT code's match a calculation with all the electrons."}, "notes": ["A Bader charge is not an oxidation state: in a salt it's usually smaller, and in an alloy it also counts how the atoms share the space.", "Our own script averages the atoms' charges, and gives any maximum of the density on a bond between two like atoms of a non-metal or metalloid to those atoms.", "Electrons between the atoms, as in an electride, count as an atom's unless the density has a maximum there.", "The values leave out spin–orbit coupling."], "structure": {"cell": {"a": 6.607, "c": 12.061}, "sites": [["Ti", "4c", 0, 0, 0], ["Ti", "16l", 0.1642, 0.6642, 0.1417], ["Si", "8h", 0.3686, 0.8686, 0], ["Sb", "4a", 0, 0, 0.25]], "relaxed_in": "r²SCAN", "starting_structure": "a calculated one from the Alexandria database"}, "values": {"mean_charges_e": {"Ti": 1.08, "Si": -1.76, "Sb": -1.86}, "mean_basin_volumes_Å3": {"Ti": 12.2, "Si": 20.8, "Sb": 29.2}}, "ground_state": {"method": "r²SCAN", "program": "our DFT code", "energy_above_hull_meV_per_atom": 6, "magnetic_order": "none"}, "run_times": {"this_property": ["Our DFT code, r²SCAN single point with Bader charges (16 atoms, 392 k-points): 41 s on 4 vCPUs (AMD EPYC)."]}}